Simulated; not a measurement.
{"formula": "TlGaTe2", "space_group": "I4/mcm", "property": "sound speeds, the Debye temperature, and rough estimates of the thermal conductivity", "method": {"name": "Christoffel's equation for sound, starting from the crystal as relaxed in vdW-DF3-opt2", "program": "VASP 6.6.1", "run_in": "vdW-DF3-opt2", "by_quantity": ["Debye temperature, longitudinal speed of sound, transverse speed of sound: vdW-DF3-opt2, from the elastic constants"], "in_general": "The elastic constants, from strained cells in the ground state's own method, give the speeds and the Debye temperature. Cahill's model gives the conductivity of a glass, and Slack's formula a rough one for the crystal, with no scattering calculated and the anharmonicity guessed from Poisson's ratio. In our test on 51 measured crystals, with r²SCAN's elastic constants, Slack's was typically off by a factor of 2.6, either way. The ground state's own program gives the stresses. Our own scripts fit the elastic constants to them, and apply the published formulas."}, "values": {"longitudinal_sound_speed_of_a_polycrystal_in_km/s": 2.6, "shear_sound_speed_of_a_polycrystal_in_km/s": 1.49, "Debye_mean_of_the_sound_speeds_in_km/s": 1.64, "highest_sound_speed_in_any_direction_in_km/s": 3.04, "lowest_sound_speed_in_any_direction_in_km/s": 1.24, "acoustic_impedance_of_a_polycrystal_in_MRayl": 18.7, "Debye_temperature_from_the_elastic_constants_in_K": 156, "least_lattice_thermal_conductivity_at_300_K_by_Cahill's_model_in_W/(m_K)": 0.31, "lattice_thermal_conductivity_at_300_K_by_Slack's_formula_in_W/(m_K)": 1.8}, "structure": {"cell": {"a": 8.438, "c": 6.872}, "sites": [["Tl", "4a", 0, 0, 0.25], ["Ga", "4b", 0, 0.5, 0.25], ["Te", "8h", 0.1727, 0.6727, 0]], "relaxed_in": "vdW-DF3-opt2", "starting_structure": "a measured one from the Crystallography Open Database"}, "notes_on_the_results": {"notes": ["Sound, from the elastic constants by VASP's vdW-DF3-opt2: in a polycrystal 2.60 km/s lengthwise and 1.49 in shear, from a bulk modulus of 27.3 GPa, a shear modulus of 15.9 GPa and a density of 7.19 g/cm³. Its acoustic impedance is 18.7 MRayl.", "The three waves' speeds in km/s are 2.38, 1.56 and 1.41 along a; 3.04, 1.56 and 1.56 along c. Over all directions they range from 1.24 to 3.04.", "Debye temperature: 156 K, from a mean speed of 1.64 km/s, which is over the single crystal's directions and weights the slowest waves most.", "Cahill's model gives 0.31 W/(m K) at 300 K for the conductivity that its lattice would have as a glass, which is roughly the least that it could have.", "Slack's formula gives 1.8 W/(m K) at 300 K, for 8 atoms in the primitive cell and a Grüneisen parameter of 1.53, which is only guessed from Poisson's ratio, 0.26. No scattering of phonons was calculated."]}, "run_times": {"this_calculation": ["The learned potential PET-OMat, finite-difference Hessian to precondition DFT's relaxation, 4 runs (8 atoms): 12 to 13 s each on 4 vCPUs (AMD EPYC), summing to 49 s.", "VASP, vdW-DF3-opt2 relaxation in a fixed cell for the elastic constants, 4 runs (8 atoms, 10×10×10 k-mesh, 3 steps): 11 to 17 min each on 16 vCPUs, summing to 52 min.", "Together these used 14 vCPU-hours."]}}